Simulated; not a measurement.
{"formula": "Ba5ZnIn2", "space_group": "Pbam", "property": "relaxed structure and formation energy", "method": {"name": "r²SCAN", "program": "dft", "known_error": "On alloys and other crystals with few anions or none in our tests, it missed measured formation enthalpies by 0.05 eV per atom and volumes by 1.5% on average. Its competing phases and elements may have used any of our builds. Put on one zero, their energies agreed within 0.13 meV per atom in nine of ten, but about one magnetic run in fifty ended in another state."}, "notes": ["A learned potential took the relaxation's first steps, and DFT finished it. No distortion of lower symmetry was looked for, except any that an order of spins or orbitals brings, so the crystal may be unstable against one.", "The hull is built from a list of measured and predicted phases of these elements, in the same method. Most of those were relaxed by a learned potential and then loosely by DFT, which in a few left the potential's cell as it was.", "The states at the Fermi level are averaged over about 0.1 eV.", "A label such as Ba1 counts that element's sites, in the structure's order.", "The formation energy is relative to bcc Ba, hcp Zn and tetragonal In.", "Our list of phases has no other structure of this formula, so none was compared."], "values": {"formation_energy_eV_per_atom": -0.327, "energy_above_hull_meV_per_atom": 56, "cohesive_energy_eV_per_atom": 2.38, "band_gap_eV": 0.0, "states_at_fermi_level_per_eV_per_atom": 0.56, "unenhanced_sommerfeld_coefficient_mJ_per_K2_per_mol_of_atoms": 1.33, "density_g_per_cm3": 4.89, "volume_Å3_per_atom": 41.7, "magnetic_order": "none", "dimensions_of_bonding": 3, "is_polar": false, "nearest_neighbours_Å": {"Ba–Zn": 3.27, "Ba–In": 3.63}, "neighbours": {"Ba1": "4 In at 3.67 Å, 2 Zn at 3.84 Å and 8 Ba (2 at 4.08, 2 at 4.28 and 4 at 4.29 Å)", "Ba2": "1 Zn at 3.27 Å, 4 In (2 at 3.68 and 2 at 4.36 Å) and 8 Ba at 3.99 to 4.28 Å", "Ba3": "2 Zn at 3.61 Å, 4 In at 3.63 to 4.07 Å and 7 Ba at 3.96 to 4.29 Å", "Zn": "8 Ba (2 at 3.27, 4 at 3.61 and 2 at 3.84 Å) [cube]", "In": "10 Ba at 3.63 to 4.36 Å and 1 In at 4.15 Å"}, "lowest_mixture_of_other_formulas": [{"formula": "Ba28In11", "space_group": "Imm2", "share_of_atoms": 0.803, "formation_energy_eV_per_atom": -0.395, "structure_is_by_analogy": true}, {"formula": "BaZn5", "space_group": "Cmcm", "share_of_atoms": 0.15, "formation_energy_eV_per_atom": -0.26, "structure_is_from": "the Materials Project"}, {"formula": "BaIn", "space_group": "Cmcm", "share_of_atoms": 0.047, "formation_energy_eV_per_atom": -0.579, "structure_is_from": "the Materials Project"}], "energy_above_that_mixture_meV_per_atom": 56}, "structure": {"cell": {"a": 7.683, "b": 14.378, "c": 6.039}, "sites": [["Ba", "2a", 0, 0, 0], ["Ba", "4g", 0.1485, 0.2869, 0], ["Ba", "4h", 0.1584, 0.6084, 0.5], ["Zn", "2c", 0, 0.5, 0], ["In", "4h", 0.1297, 0.8733, 0.5]], "relaxed_in": "r²SCAN", "before_relaxation": {"source": "a calculated one from the Alexandria database", "space_group": "Pbam", "cell": {"a": 7.68, "b": 14.61, "c": 6.024}, "sites": [["Ba", "2a", 0, 0, 0], ["Ba", "4g", 0.1396, 0.2849, 0], ["Ba", "4h", 0.1619, 0.6072, 0.5], ["Zn", "2c", 0, 0.5, 0], ["In", "4h", 0.1357, 0.8698, 0.5]]}}, "notes_on_the_results": {"notes": ["No moments survive from a start with parallel spins."]}, "run_times": {"relaxation_and_ground_state": ["The learned potential PET-MAD, first guess at the structure, which DFT may not use (16 atoms): 12 s on 4 vCPUs (AMD EPYC).", "r²SCAN single point (16 atoms, 18 k-points, spin-polarised): 53 s on 4 vCPUs (AMD EPYC).", "r²SCAN single point, 2 runs (16 atoms, 105 k-points, light settings): 11 s and 28 s (spin-polarised) on 16 vCPUs (AMD EPYC).", "r²SCAN relaxation, 2 runs (16 atoms): 24 s (60 k-points, 7 steps) and 24 s (144 k-points, 3 steps) on 16 vCPUs (AMD EPYC).", "r²SCAN single point with band energies (16 atoms, 105 k-points, bands at 102 k-points): 17 s on 16 vCPUs (AMD EPYC).", "Together these used 32 vCPU-minutes."]}}